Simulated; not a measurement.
{"formula": "Sc2NiPt3Ga2", "space_group": "P3m1", "property": "orbital make-up of the electronic states", "method": {"name": "r²SCAN, with Löwdin's projections of the states", "program": "our DFT code", "known_error": "In our tests on 61 crystals, our DFT code and VASP agreed within 0.05 eV on a centre and 1 point on a share nine times in ten, but another choice of orbitals often changes a share by 10 to 60% of itself, and typically moves a centre by 0.1 eV, or by 0.3 for an early metal's d and 0.7 for a metal's p."}, "notes": ["Our DFT code projects the states on free atoms' orbitals, made orthogonal by Löwdin's method, and our own script averages over energy, so counts and shares are approximate.", "A shell's centre is the mean energy of the middle 80% of its filled states, over all its element's atoms, and its marks are the means around their 10% and 90% points. Its count includes its share of the bonds, so a formally empty shell has one too.", "Energies are from the Fermi level, and states are counted down to −12 eV, or −17 for Sc 3d, Ga 4s and Ga 4p. A shell may have gaps between its marks, so its centre is a mean and needn't be a level. Weight in a distant band can pull a mark far out, and the centre too.", "Densities of states are of both spins, and are converged to about 5%, except beside narrow peaks and in dips. Those at the Fermi level are averaged over about 0.1 eV, so beside a steep edge they take in its tail.", "The rest of the states lies in shells that aren't named, such as most elements' outer s, or in no orbital, as between the atoms. Most metals' empty p shells aren't projected on, so their neighbours' counts and shares take in part of that weight.", "The d shell of Sc is wide enough to take in part of the neighbours' states, so its weight in the filled states and at the Fermi level can be too high.", "These states are calculated without spin–orbit coupling, which would split Pt 5d."], "structure": {"cell": {"a": 4.219, "c": 8.519}, "sites": [["Sc", "1a", 0, 0, 0], ["Sc", "1b", "1/3", "2/3", 0.4906], ["Ni", "1a", 0, 0, 0.3268], ["Pt", "1a", 0, 0, 0.6417], ["Pt", "1b", "1/3", "2/3", 0.1668], ["Pt", "1b", "1/3", "2/3", 0.8352], ["Ga", "1c", "2/3", "1/3", 0.2536], ["Ga", "1c", "2/3", "1/3", 0.7427]], "relaxed_in": "r²SCAN", "starting_structure": "a calculated one from the Open Quantum Materials Database"}, "values": {"filled_shells": {"Sc 3d": {"electrons_per_atom": 1.7, "centre_eV": -2.5, "lower_mark_eV": -5.8, "upper_mark_eV": -0.3}, "Ni 3d": {"electrons_per_atom": 8.9, "centre_eV": -1.59, "lower_mark_eV": -3.3, "upper_mark_eV": -0.8}, "Pt 5d": {"electrons_per_atom": 9.0, "centre_eV": -3.71, "lower_mark_eV": -5.4, "upper_mark_eV": -1.8}, "Ga 4s": {"electrons_per_atom": 1.3, "centre_eV": -7.03, "lower_mark_eV": -9.1, "upper_mark_eV": -1.6}, "Ga 4p": {"electrons_per_atom": 2.4, "centre_eV": -3.67, "lower_mark_eV": -6.4, "upper_mark_eV": -0.5}}, "states_at_the_fermi_level_per_eV_per_atom": 0.62, "mean_states_per_eV_per_atom_in_ranges_from_the_fermi_level": {"−1.5 to 0 eV": 0.85, "−0.3 to 0 eV": 0.53, "0 to 0.3 eV": 0.58, "0 to 1.5 eV": 0.4}, "shares_at_the_fermi_level_percent": {"Ga 4p": 30, "Sc 3d": 30, "Pt 5d": 13, "Ni 3d": 11, "Ga 4s": 2, "the rest": 14}, "states_at_the_fermi_level_per_eV_per_atom_of_its_element": {"Sc 3d": 0.73, "Ni 3d": 0.54, "Pt 5d": 0.22, "Ga 4s": 0.039, "Ga 4p": 0.75}}, "ground_state": {"method": "r²SCAN", "program": "our DFT code", "energy_above_hull_meV_per_atom": 28, "magnetic_order": "none"}, "notes_on_the_results": {"notes": ["Within 1.5 eV of the Fermi level the density of states, per eV and atom and averaged over about 0.1 eV, is highest (1.83) at −1.20 eV. It stays above half of that from −1.88 to −0.98 eV, which reaches beyond those 1.5 eV. Within 1.5 eV of the Fermi level it is lowest (0.20) at +0.85 eV."]}, "run_times": {"this_property": ["Our DFT code, r²SCAN single point with density of states (8 atoms, 400 k-points, 2,592-point k-mesh for the density of states): 27 s on 16 vCPUs (AMD EPYC)."]}}